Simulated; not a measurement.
{"material": "amorphous Zn₀.₈Si₀.₂O₀.₇₃N₀.₃₁ on GaN", "family": "amorphous insulators on GaN and silicon carbide", "design": {"channel": "GaN", "host": "Zn", "guest": "Si", "share": 0.2, "nitrogen": 0.3}, "what": "one periodic stack of amorphous Zn₀.₈Si₀.₂O₀.₇₃N₀.₃₁ and GaN(0001), with two interfaces", "formula": "Ga120Zn60H18N146O60Si15", "method": "Quenched from the melt with the learned potential PET-MAD, and partly relaxed in r²SCAN with the channel's inner planes held. The barriers use this stack's line-up, HSE06 edges for the channel, and dielectric-dependent PBE0 edges for the vibrating glass. The channel is two mirrored halves, whose backs are capped with hydrogen and face each other across a gap.", "check_against_measurements": {"summary": "Barriers for holes were compared with 18 photoemission values from three groups, mostly of simple oxides on GaN. A change of insulator within one group's values was 0.63 eV off, against 1.03 eV for predicting no change, but among the metal oxides alone it was hardly better than predicting no change. Barriers for electrons failed the same check (1.6 eV off, no better than no change), and oxynitrides, the interface's own dipole and the other properties are unchecked.", "properties": {"barrier for holes": {"bar": "missed, with an error in a change of 0.63 eV, where 0.5 was allowed and predicting no change gives 1.03", "least_change_taken_as_resolved": "0.65 eV"}}, "failed": {"barrier for electrons": "an error in a change of 1.63 eV, against a bar of 0.50 and 1.60 for predicting no change"}}, "known_limit": "Against 12 measured cases on GaN and SiC, ten of this method's conduction edges were within about 0.8 eV, as often high as low. MgO's was about 3 eV too low, and that of an oxide of Al and Ti 1.5 eV too high. So a change in the barrier for electrons between insulators was no better than predicting none.", "caveats": ["By our own rule, a cell is partly crystallised if its cations' strongest Bragg peak is over half a perfect crystal's. Glassy ones have 0.15 to 0.4 of it, and some lie between.", "The hybrid's gaps of these glasses can miss those of real films by about 2 eV either way. Silica's is 9.9 eV against a measured 8.9 (Afanas'ev and Stesmans, 2000), and MgO's barriers on GaN are 2.3 eV for holes and 0.1 for electrons, against a measured 1.2 and 2.8 (Supardan and colleagues, 2019)."], "against_photoemission": "This very pair wasn't compared. In the check's ZnO on GaN, the barrier for holes is 0.71 eV below one group's measured value. Nitrogen moves the valence edge, and this design may miss by another amount.", "quench_ps": 14.1, "partly_crystallised": false, "strongest_bragg_peak_of_the_cations": 0.134, "barriers_ev": {"electrons": -0.152, "holes": 0.336}, "r2scan_gap_at_one_k_point_ev": 1.334, "largest_force_left_ev_angstrom": 0.088, "structure_from_learned_potential": {"lattice_angstrom": [[9.567, 5.524, 0.0], [-9.567, 5.524, 0.0], [0.0, 0.0, 50.288]], "sites_fractional": [["Ga", 0.9991, 0.4946, 0.5553], ["Ga", 0.1585, 0.8238, 0.5603], ["Ga", 0.0014, 0.0002, 0.5574], ["Ga", 0.1648, 0.33, 0.5549], ["Ga", 0.3317, 0.6611, 0.557], ["Ga", 0.3353, 0.1607, 0.5585], ["Ga", 0.4984, 0.4916, 0.5596], ["Ga", 0.6671, 0.8232, 0.5588], ["Ga", 0.4991, 0.9908, 0.5603], ["Ga", 0.6657, 0.3277, 0.555], ["Ga", 0.8357, 0.6632, 0.559], ["Ga", 0.8321, 0.1606, 0.5569], ["N", 0.1655, 0.6635, 0.5449], ["N", 0.3298, 0.9904, 0.5468], ["N", 0.1716, 0.1662, 0.5446], ["N", 0.3357, 0.4968, 0.5452], ["N", 0.5004, 0.826, 0.5457], ["N", 0.4985, 0.3277, 0.5445], ["N", 0.6662, 0.6567, 0.5461], ["N", 0.8313, 0.9935, 0.5452], ["N", 0.6635, 0.1587, 0.5451], ["N", 0.8335, 0.4969, 0.545], ["N", 0.9982, 0.8304, 0.5456], ["N", 0.9973, 0.3271, 0.5437], ["Ga", 0.1671, 0.6676, 0.5061], ["Ga", 0.3329, 0.9984, 0.5074], ["Ga", 0.1679, 0.1663, 0.506], ["Ga", 0.3348, 0.5003, 0.5062], ["Ga", 0.5006, 0.833, 0.5068], ["Ga", 0.4989, 0.3328, 0.5061], ["Ga", 0.6666, 0.6653, 0.507], ["Ga", 0.8329, 0.9987, 0.5064], ["Ga", 0.6657, 0.1646, 0.5062], ["Ga", 0.8333, 0.5004, 0.5059], ["Ga", 0.0001, 0.8328, 0.5067], ["Ga", 0.9993, 0.3322, 0.5053], ["N", 0.0, 0.5, 0.4936], ["N", 0.1667, 0.8333, 0.4936], ["N", 0.0, 0.0, 0.4936], ["N", 0.1667, 0.3333, 0.4936], ["N", 0.3333, 0.6667, 0.4936], ["N", 0.3333, 0.1667, 0.4936], ["N", 0.5, 0.5, 0.4936], ["N", 0.6667, 0.8333, 0.4936], ["N", 0.5, 0.0, 0.4936], ["N", 0.6667, 0.3333, 0.4936], ["N", 0.8333, 0.6667, 0.4936], ["N", 0.8333, 0.1667, 0.4936], ["Ga", 0.0, 0.5, 0.4546], ["Ga", 0.1667, 0.8333, 0.4546], ["Ga", 0.0, 0.0, 0.4546], ["Ga", 0.1667, 0.3333, 0.4546], ["Ga", 0.3333, 0.6667, 0.4546], ["Ga", 0.3333, 0.1667, 0.4546], ["Ga", 0.5, 0.5, 0.4546], ["Ga", 0.6667, 0.8333, 0.4546], ["Ga", 0.5, 0.0, 0.4546], ["Ga", 0.6667, 0.3333, 0.4546], ["Ga", 0.8333, 0.6667, 0.4546], ["Ga", 0.8333, 0.1667, 0.4546], ["N", 0.1667, 0.6667, 0.4419], ["N", 0.3333, 1.0, 0.4419], ["N", 0.1667, 0.1667, 0.4419], ["N", 0.3333, 0.5, 0.4419], ["N", 0.5, 0.8333, 0.4419], ["N", 0.5, 0.3333, 0.4419], ["N", 0.6667, 0.6667, 0.4419], ["N", 0.8333, 1.0, 0.4419], ["N", 0.6667, 0.1667, 0.4419], ["N", 0.8333, 0.5, 0.4419], ["N", 0.0, 0.8333, 0.4419], ["N", 1.0, 0.3333, 0.4419], ["Ga", 0.1667, 0.6667, 0.403], ["Ga", 0.3333, 1.0, 0.403], ["Ga", 0.1667, 0.1667, 0.403], ["Ga", 0.3333, 0.5, 0.403], ["Ga", 0.5, 0.8333, 0.403], ["Ga", 0.5, 0.3333, 0.403], ["Ga", 0.6667, 0.6667, 0.403], ["Ga", 0.8333, 1.0, 0.403], ["Ga", 0.6667, 0.1667, 0.403], ["Ga", 0.8333, 0.5, 0.403], ["Ga", 0.0, 0.8333, 0.403], ["Ga", 1.0, 0.3333, 0.403], ["N", 0.0, 0.5, 0.3903], ["N", 0.1667, 0.8333, 0.3903], ["N", 0.0, 0.0, 0.3903], ["N", 0.1667, 0.3333, 0.3903], ["N", 0.3333, 0.6667, 0.3903], ["N", 0.3333, 0.1667, 0.3903], ["N", 0.5, 0.5, 0.3903], ["N", 0.6667, 0.8333, 0.3903], ["N", 0.5, 0.0, 0.3903], ["N", 0.6667, 0.3333, 0.3903], ["N", 0.8333, 0.6667, 0.3903], ["N", 0.8333, 0.1667, 0.3903], ["Ga", 0.0, 0.5, 0.3514], ["Ga", 0.1667, 0.8333, 0.3514], ["Ga", 0.0, 0.0, 0.3514], ["Ga", 0.1667, 0.3333, 0.3514], ["Ga", 0.3333, 0.6667, 0.3514], ["Ga", 0.3333, 0.1667, 0.3514], ["Ga", 0.5, 0.5, 0.3514], ["Ga", 0.6667, 0.8333, 0.3514], ["Ga", 0.5, 0.0, 0.3514], ["Ga", 0.6667, 0.3333, 0.3514], ["Ga", 0.8333, 0.6667, 0.3514], ["Ga", 0.8333, 0.1667, 0.3514], ["N", 0.1667, 0.6667, 0.3386], ["N", 0.3333, 1.0, 0.3386], ["N", 0.1667, 0.1667, 0.3386], ["N", 0.3333, 0.5, 0.3386], ["N", 0.5, 0.8333, 0.3386], ["N", 0.5, 0.3333, 0.3386], ["N", 0.6667, 0.6667, 0.3386], ["N", 0.8333, 1.0, 0.3386], ["N", 0.6667, 0.1667, 0.3386], ["N", 0.8333, 0.5, 0.3386], ["N", 0.0, 0.8333, 0.3386], ["N", 1.0, 0.3333, 0.3386], ["H", 0.3333, 1.0, 0.3183], ["H", 0.1667, 0.1667, 0.3183], ["H", 0.3333, 0.5, 0.3183], ["H", 0.5, 0.8333, 0.3183], ["H", 0.6667, 0.6667, 0.3183], ["H", 0.6667, 0.1667, 0.3183], ["H", 0.8333, 0.5, 0.3183], ["H", 0.0, 0.8333, 0.3183], ["H", 1.0, 0.3333, 0.3183], ["Ga", 0.9987, 0.5021, 0.9979], ["Ga", 0.164, 0.835, 0.9988], ["Ga", 0.0012, 0.0026, 0.0015], ["Ga", 0.1688, 0.3374, 0.002], ["Ga", 0.3331, 0.6722, 0.9989], ["Ga", 0.3302, 0.1652, 0.0008], ["Ga", 0.5014, 0.5018, 0.9983], ["Ga", 0.6664, 0.8368, 0.9993], ["Ga", 0.5034, 0.0105, 0.9987], ["Ga", 0.6668, 0.3347, 0.0069], ["Ga", 0.8313, 0.6696, 0.9987], ["Ga", 0.8377, 0.171, 0.001], ["N", 0.1647, 0.6673, 0.0123], ["N", 0.3335, 0.0013, 0.0129], ["N", 0.1667, 0.1696, 0.0141], ["N", 0.3355, 0.5055, 0.0125], ["N", 0.5014, 0.8404, 0.0113], ["N", 0.4985, 0.3324, 0.0129], ["N", 0.6659, 0.6706, 0.0121], ["N", 0.8327, 0.002, 0.0131], ["N", 0.672, 0.1702, 0.0134], ["N", 0.8329, 0.5033, 0.0127], ["N", 0.9975, 0.8345, 0.013], ["N", 0.001, 0.3376, 0.0128], ["Ga", 0.1668, 0.6669, 0.0509], ["Ga", 0.3329, 0.9994, 0.0514], ["Ga", 0.1665, 0.1668, 0.0524], ["Ga", 0.3342, 0.5016, 0.0513], ["Ga", 0.5, 0.8339, 0.0509], ["Ga", 0.498, 0.3334, 0.0523], ["Ga", 0.6669, 0.6674, 0.051], ["Ga", 0.8331, 0.9996, 0.0518], ["Ga", 0.6669, 0.1651, 0.0526], ["Ga", 0.8358, 0.5027, 0.0521], ["Ga", 0.0002, 0.8333, 0.0515], ["Ga", 0.0003, 0.3346, 0.0517], ["N", 0.0, 0.5, 0.0644], ["N", 0.1667, 0.8333, 0.0644], ["N", 0.0, 0.0, 0.0644], ["N", 0.1667, 0.3333, 0.0644], ["N", 0.3333, 0.6667, 0.0644], ["N", 0.3333, 0.1667, 0.0644], ["N", 0.5, 0.5, 0.0644], ["N", 0.6667, 0.8333, 0.0644], ["N", 0.5, 0.0, 0.0644], ["N", 0.6667, 0.3333, 0.0644], ["N", 0.8333, 0.6667, 0.0644], ["N", 0.8333, 0.1667, 0.0644], ["Ga", 0.0, 0.5, 0.1033], ["Ga", 0.1667, 0.8333, 0.1033], ["Ga", 0.0, 0.0, 0.1033], ["Ga", 0.1667, 0.3333, 0.1033], ["Ga", 0.3333, 0.6667, 0.1033], ["Ga", 0.3333, 0.1667, 0.1033], ["Ga", 0.5, 0.5, 0.1033], ["Ga", 0.6667, 0.8333, 0.1033], ["Ga", 0.5, 0.0, 0.1033], ["Ga", 0.6667, 0.3333, 0.1033], ["Ga", 0.8333, 0.6667, 0.1033], ["Ga", 0.8333, 0.1667, 0.1033], ["N", 0.1667, 0.6667, 0.116], ["N", 0.3333, 1.0, 0.116], ["N", 0.1667, 0.1667, 0.116], ["N", 0.3333, 0.5, 0.116], ["N", 0.5, 0.8333, 0.116], ["N", 0.5, 0.3333, 0.116], ["N", 0.6667, 0.6667, 0.116], ["N", 0.8333, 1.0, 0.116], ["N", 0.6667, 0.1667, 0.116], ["N", 0.8333, 0.5, 0.116], ["N", 0.0, 0.8333, 0.116], ["N", 1.0, 0.3333, 0.116], ["Ga", 0.1667, 0.6667, 0.1549], ["Ga", 0.3333, 1.0, 0.1549], ["Ga", 0.1667, 0.1667, 0.1549], ["Ga", 0.3333, 0.5, 0.1549], ["Ga", 0.5, 0.8333, 0.1549], ["Ga", 0.5, 0.3333, 0.1549], ["Ga", 0.6667, 0.6667, 0.1549], ["Ga", 0.8333, 1.0, 0.1549], ["Ga", 0.6667, 0.1667, 0.1549], ["Ga", 0.8333, 0.5, 0.1549], ["Ga", 0.0, 0.8333, 0.1549], ["Ga", 1.0, 0.3333, 0.1549], ["N", 0.0, 0.5, 0.1677], ["N", 0.1667, 0.8333, 0.1677], ["N", 0.0, 0.0, 0.1677], ["N", 0.1667, 0.3333, 0.1677], ["N", 0.3333, 0.6667, 0.1677], ["N", 0.3333, 0.1667, 0.1677], ["N", 0.5, 0.5, 0.1677], ["N", 0.6667, 0.8333, 0.1677], ["N", 0.5, 0.0, 0.1677], ["N", 0.6667, 0.3333, 0.1677], ["N", 0.8333, 0.6667, 0.1677], ["N", 0.8333, 0.1667, 0.1677], ["Ga", 0.0, 0.5, 0.2066], ["Ga", 0.1667, 0.8333, 0.2066], ["Ga", 0.0, 0.0, 0.2066], ["Ga", 0.1667, 0.3333, 0.2066], ["Ga", 0.3333, 0.6667, 0.2066], ["Ga", 0.3333, 0.1667, 0.2066], ["Ga", 0.5, 0.5, 0.2066], ["Ga", 0.6667, 0.8333, 0.2066], ["Ga", 0.5, 0.0, 0.2066], ["Ga", 0.6667, 0.3333, 0.2066], ["Ga", 0.8333, 0.6667, 0.2066], ["Ga", 0.8333, 0.1667, 0.2066], ["N", 0.1667, 0.6667, 0.2193], ["N", 0.3333, 1.0, 0.2193], ["N", 0.1667, 0.1667, 0.2193], ["N", 0.3333, 0.5, 0.2193], ["N", 0.5, 0.8333, 0.2193], ["N", 0.5, 0.3333, 0.2193], ["N", 0.6667, 0.6667, 0.2193], ["N", 0.8333, 1.0, 0.2193], ["N", 0.6667, 0.1667, 0.2193], ["N", 0.8333, 0.5, 0.2193], ["N", 0.0, 0.8333, 0.2193], ["N", 1.0, 0.3333, 0.2193], ["H", 0.3333, 1.0, 0.2396], ["H", 0.1667, 0.1667, 0.2396], ["H", 0.3333, 0.5, 0.2396], ["H", 0.5, 0.8333, 0.2396], ["H", 0.6667, 0.6667, 0.2396], ["H", 0.6667, 0.1667, 0.2396], ["H", 0.8333, 0.5, 0.2396], ["H", 0.0, 0.8333, 0.2396], ["H", 1.0, 0.3333, 0.2396], ["O", 0.0633, 0.0559, 0.6972], ["O", 0.9108, 0.9891, 0.7982], ["O", 0.6975, 0.6369, 0.6504], ["Zn", 0.9357, 0.7122, 0.819], ["O", 0.2876, 0.6307, 0.5944], ["Zn", 0.6597, 0.6406, 0.6113], ["O", 0.1346, 0.3439, 0.7953], ["O", 0.1586, 0.3556, 0.5926], ["O", 0.8495, 0.1604, 0.963], ["Si", 0.2895, 0.3508, 0.7937], ["Zn", 0.7884, 0.9798, 0.7651], ["O", 0.568, 0.8166, 0.7768], ["N", 0.4934, 0.4889, 0.9621], ["Si", 0.9923, 0.4747, 0.6545], ["O", 0.0387, 0.0422, 0.5925], ["Zn", 0.9351, 0.2022, 0.8012], ["O", 0.1322, 0.1332, 0.8382], ["N", 0.3619, 0.1796, 0.5972], ["O", 0.7381, 0.66, 0.8234], ["Zn", 0.4963, 0.2105, 0.7109], ["O", 0.193, 0.9409, 0.8207], ["O", 0.1848, 0.1999, 0.9215], ["O", 0.0033, 0.4758, 0.5926], ["Zn", 0.3741, 0.9959, 0.8097], ["O", 0.2685, 0.1986, 0.7863], ["O", 0.5324, 0.8482, 0.7201], ["O", 0.5474, 0.0711, 0.6758], ["O", 0.5177, 0.0682, 0.964], ["Zn", 0.2367, 0.422, 0.6574], ["Zn", 0.7539, 0.8399, 0.8178], ["Zn", 0.5501, 0.4633, 0.665], ["Zn", 0.2161, 0.0017, 0.8562], ["O", 0.8479, 0.0188, 0.9201], ["Zn", 0.9948, 0.3386, 0.9452], ["N", 0.3283, 0.4986, 0.9098], ["Zn", 0.9991, 0.845, 0.9482], ["Zn", 0.2086, 0.4856, 0.753], ["N", 0.6392, 0.7791, 0.9024], ["O", 0.6961, 0.8837, 0.9619], ["O", 0.0535, 0.34, 0.9084], ["Zn", 0.6964, 0.4987, 0.7242], ["N", 0.8541, 0.1251, 0.7008], ["Zn", 0.396, 0.4234, 0.7181], ["N", 0.4973, 0.9634, 0.5977], ["O", 0.3817, 0.2121, 0.8556], ["Zn", 0.1273, 0.8884, 0.7081], ["Zn", 0.4377, 0.0739, 0.616], ["Zn", 0.8194, 0.3181, 0.6098], ["N", 0.1579, 0.8353, 0.9617], ["N", 0.4982, 0.4655, 0.5981], ["O", 0.0361, 0.6996, 0.8498], ["Zn", 0.7545, 0.2607, 0.7509], ["Zn", 0.5478, 0.1279, 0.9225], ["O", 0.2243, 0.9499, 0.8905], ["Zn", 0.5332, 0.3812, 0.9421], ["Si", 0.1614, 0.1719, 0.9534], ["O", 0.3797, 0.249, 0.7339], ["Zn", 0.6472, 0.0399, 0.7058], ["Si", 0.6935, 0.4288, 0.8919], ["Zn", 0.9158, 0.374, 0.8562], ["O", 0.5381, 0.3111, 0.6382], ["O", 0.3235, 0.9398, 0.6436], ["N", 0.1805, 0.6357, 0.7435], ["Zn", 0.3382, 0.9468, 0.9493], ["O", 0.794, 0.1503, 0.7739], ["O", 0.3341, 0.1037, 0.6839], ["O", 0.6737, 0.8076, 0.5952], ["Zn", 0.6136, 0.8302, 0.868], ["Si", 0.278, 0.2701, 0.8483], ["O", 0.2883, 0.8614, 0.6952], ["Zn", 0.0098, 0.5731, 0.7195], ["Si", 0.2927, 0.8502, 0.8953], ["O", 0.3359, 0.6795, 0.9617], ["Zn", 0.0094, 0.311, 0.7065], ["Zn", 0.2187, 0.4985, 0.8227], ["O", 0.6609, 0.329, 0.5928], ["O", 0.2917, 0.1599, 0.9646], ["O", 0.2098, 0.3049, 0.8734], ["Zn", 0.4499, 0.7806, 0.8106], ["Zn", 0.8828, 0.6661, 0.6695], ["Zn", 0.519, 0.5791, 0.8992], ["Zn", 0.3671, 0.5357, 0.9479], ["N", 0.137, 0.4858, 0.6384], ["N", 0.9642, 0.6022, 0.6427], ["O", 0.8461, 0.6565, 0.5967], ["Si", 0.8968, 0.994, 0.7057], ["N", 0.9865, 0.4901, 0.9605], ["Zn", 0.519, 0.9415, 0.7551], ["Zn", 0.1805, 0.7402, 0.7772], ["Zn", 0.6896, 0.0677, 0.831], ["N", 0.8422, 0.3136, 0.6482], ["N", 0.4418, 0.9314, 0.9147], ["Zn", 0.171, 0.1611, 0.7305], ["Zn", 0.5447, 0.8424, 0.929], ["O", 0.1707, 0.3377, 0.727], ["Si", 0.3745, 0.9872, 0.6738], ["Si", 0.8462, 0.0183, 0.9524], ["Si", 0.1972, 0.3319, 0.9046], ["O", 0.3683, 0.4806, 0.7731], ["Zn", 0.5661, 0.525, 0.838], ["O", 0.9247, 0.8277, 0.9113], ["O", 0.3105, 0.8016, 0.8639], ["Si", 0.5244, 0.3304, 0.6063], ["O", 0.7334, 0.357, 0.8667], ["Zn", 0.5405, 0.6481, 0.7605], ["N", 0.6083, 0.3154, 0.9173], ["N", 0.247, 0.6884, 0.8136], ["Zn", 0.6661, 0.9699, 0.6093], ["Zn", 0.8567, 0.5318, 0.9431], ["O", 0.8061, 0.0105, 0.6373], ["Si", 0.9824, 0.7157, 0.6178], ["O", 0.154, 0.2184, 0.6394], ["Zn", 0.1882, 0.5523, 0.8975], ["N", 0.1604, 0.6984, 0.9084], ["O", 0.1229, 0.5234, 0.8559], ["N", 0.9954, 0.7399, 0.7825], ["O", 0.5783, 0.1213, 0.734], ["O", 0.8593, 0.937, 0.8706], ["N", 0.8787, 0.2102, 0.8376], ["Zn", 0.9592, 0.1132, 0.8543], ["N", 0.0005, 0.0239, 0.9625], ["Si", 0.1476, 0.4895, 0.6052], ["Zn", 0.2178, 0.1691, 0.6704], ["O", 0.9837, 0.8462, 0.6355], ["Zn", 0.1521, 0.9859, 0.611], ["N", 0.8236, 0.4454, 0.7396], ["O", 0.7957, 0.8644, 0.686], ["Zn", 0.1505, 0.6654, 0.9474], ["Zn", 0.33, 0.7537, 0.7203], ["O", 0.6263, 0.3814, 0.6909], ["Zn", 0.6636, 0.7636, 0.715], ["Zn", 0.9735, 0.134, 0.6153], ["N", 0.5772, 0.578, 0.7286], ["N", 0.3583, 0.4113, 0.8264], ["Zn", 0.5609, 0.2355, 0.8496], ["O", 0.8378, 0.6712, 0.9626], ["O", 0.8397, 0.5493, 0.9044], ["O", 0.3569, 0.3923, 0.6784], ["N", 0.6088, 0.8668, 0.833], ["Zn", 0.9599, 0.8523, 0.7567], ["Zn", 0.834, 0.1488, 0.6628], ["O", 0.8328, 0.1628, 0.5938], ["O", 0.156, 0.3117, 0.9643], ["O", 0.0273, 0.4727, 0.687], ["Si", 0.1789, 0.6899, 0.8449], ["Zn", 0.8141, 0.8484, 0.6479], ["Zn", 0.67, 0.2865, 0.663], ["Zn", 0.8892, 0.5727, 0.7663], ["Zn", 0.3105, 0.8094, 0.6097], ["Si", 0.8235, 0.8848, 0.9013], ["O", 0.5493, 0.1143, 0.8234], ["O", 0.5998, 0.4913, 0.877], ["O", 0.3617, 0.9436, 0.7728], ["O", 0.1495, 0.9823, 0.7425], ["Zn", 0.0071, 0.7236, 0.8931], ["N", 0.1359, 0.8046, 0.5986], ["Zn", 0.3357, 0.0955, 0.7592], ["N", 0.8506, 0.914, 0.7364], ["Zn", 0.2854, 0.3031, 0.6096], ["Zn", 0.1019, 0.0307, 0.8034], ["O", 0.96, 0.7092, 0.7045]]}, "structure_after_r2scan": {"lattice_angstrom": [[9.567, 5.524, 0.0], [-9.567, 5.524, 0.0], [0.0, 0.0, 50.288]], "sites_fractional": [["Ga", 0.9999, 0.4959, 0.5554], ["Ga", 0.1592, 0.8254, 0.5604], ["Ga", 0.0015, 0.0014, 0.5575], ["Ga", 0.1653, 0.3313, 0.5552], ["Ga", 0.3323, 0.6627, 0.5571], ["Ga", 0.3358, 0.1622, 0.5588], ["Ga", 0.499, 0.493, 0.5596], ["Ga", 0.6672, 0.8246, 0.559], ["Ga", 0.4996, 0.9923, 0.5605], ["Ga", 0.6662, 0.3289, 0.5551], ["Ga", 0.8366, 0.6645, 0.5592], ["Ga", 0.8327, 0.1621, 0.5571], ["N", 0.1661, 0.6648, 0.5448], ["N", 0.3304, 0.9922, 0.5468], ["N", 0.1721, 0.1677, 0.5447], ["N", 0.3361, 0.4982, 0.5452], ["N", 0.5007, 0.8271, 0.5457], ["N", 0.4991, 0.3289, 0.5445], ["N", 0.6672, 0.6581, 0.5461], ["N", 0.8317, 0.9948, 0.5452], ["N", 0.6642, 0.1603, 0.5451], ["N", 0.8342, 0.4982, 0.545], ["N", 0.9986, 0.8318, 0.5456], ["N", 0.9981, 0.3285, 0.5437], ["Ga", 0.1672, 0.6678, 0.5062], ["Ga", 0.333, 0.9986, 0.5075], ["Ga", 0.168, 0.1666, 0.5061], ["Ga", 0.3348, 0.5005, 0.5063], ["Ga", 0.5006, 0.8332, 0.5069], ["Ga", 0.4989, 0.3329, 0.5061], ["Ga", 0.6668, 0.6655, 0.507], ["Ga", 0.8329, 0.9989, 0.5065], ["Ga", 0.6657, 0.1647, 0.5064], ["Ga", 0.8334, 0.5007, 0.5061], ["Ga", 0.0001, 0.833, 0.5068], ["Ga", 0.9994, 0.3323, 0.5054], ["N", 0.0, 0.5, 0.4936], ["N", 0.1667, 0.8333, 0.4936], ["N", 0.0, 0.0, 0.4936], ["N", 0.1667, 0.3333, 0.4936], ["N", 0.3333, 0.6667, 0.4936], ["N", 0.3333, 0.1667, 0.4936], ["N", 0.5, 0.5, 0.4936], ["N", 0.6667, 0.8333, 0.4936], ["N", 0.5, 0.0, 0.4936], ["N", 0.6667, 0.3333, 0.4936], ["N", 0.8333, 0.6667, 0.4936], ["N", 0.8333, 0.1667, 0.4936], ["Ga", 0.0, 0.5, 0.4546], ["Ga", 0.1667, 0.8333, 0.4546], ["Ga", 0.0, 0.0, 0.4546], ["Ga", 0.1667, 0.3333, 0.4546], ["Ga", 0.3333, 0.6667, 0.4546], ["Ga", 0.3333, 0.1667, 0.4546], ["Ga", 0.5, 0.5, 0.4546], ["Ga", 0.6667, 0.8333, 0.4546], ["Ga", 0.5, 0.0, 0.4546], ["Ga", 0.6667, 0.3333, 0.4546], ["Ga", 0.8333, 0.6667, 0.4546], ["Ga", 0.8333, 0.1667, 0.4546], ["N", 0.1667, 0.6667, 0.4419], ["N", 0.3333, 1.0, 0.4419], ["N", 0.1667, 0.1667, 0.4419], ["N", 0.3333, 0.5, 0.4419], ["N", 0.5, 0.8333, 0.4419], ["N", 0.5, 0.3333, 0.4419], ["N", 0.6667, 0.6667, 0.4419], ["N", 0.8333, 1.0, 0.4419], ["N", 0.6667, 0.1667, 0.4419], ["N", 0.8333, 0.5, 0.4419], ["N", 0.0, 0.8333, 0.4419], ["N", 1.0, 0.3333, 0.4419], ["Ga", 0.1667, 0.6667, 0.403], ["Ga", 0.3333, 1.0, 0.403], ["Ga", 0.1667, 0.1667, 0.403], ["Ga", 0.3333, 0.5, 0.403], ["Ga", 0.5, 0.8333, 0.403], ["Ga", 0.5, 0.3333, 0.403], ["Ga", 0.6667, 0.6667, 0.403], ["Ga", 0.8333, 1.0, 0.403], ["Ga", 0.6667, 0.1667, 0.403], ["Ga", 0.8333, 0.5, 0.403], ["Ga", 0.0, 0.8333, 0.403], ["Ga", 1.0, 0.3333, 0.403], ["N", 0.0, 0.5, 0.3903], ["N", 0.1667, 0.8333, 0.3903], ["N", 0.0, 0.0, 0.3903], ["N", 0.1667, 0.3333, 0.3903], ["N", 0.3333, 0.6667, 0.3903], ["N", 0.3333, 0.1667, 0.3903], ["N", 0.5, 0.5, 0.3903], ["N", 0.6667, 0.8333, 0.3903], ["N", 0.5, 0.0, 0.3903], ["N", 0.6667, 0.3333, 0.3903], ["N", 0.8333, 0.6667, 0.3903], ["N", 0.8333, 0.1667, 0.3903], ["Ga", 0.0, 0.5, 0.3514], ["Ga", 0.1667, 0.8333, 0.3514], ["Ga", 0.0, 0.0, 0.3514], ["Ga", 0.1667, 0.3333, 0.3514], ["Ga", 0.3333, 0.6667, 0.3514], ["Ga", 0.3333, 0.1667, 0.3514], ["Ga", 0.5, 0.5, 0.3514], ["Ga", 0.6667, 0.8333, 0.3514], ["Ga", 0.5, 0.0, 0.3514], ["Ga", 0.6667, 0.3333, 0.3514], ["Ga", 0.8333, 0.6667, 0.3514], ["Ga", 0.8333, 0.1667, 0.3514], ["N", 0.1667, 0.6667, 0.3386], ["N", 0.3333, 1.0, 0.3386], ["N", 0.1667, 0.1667, 0.3386], ["N", 0.3333, 0.5, 0.3386], ["N", 0.5, 0.8333, 0.3386], ["N", 0.5, 0.3333, 0.3386], ["N", 0.6667, 0.6667, 0.3386], ["N", 0.8333, 1.0, 0.3386], ["N", 0.6667, 0.1667, 0.3386], ["N", 0.8333, 0.5, 0.3386], ["N", 0.0, 0.8333, 0.3386], ["N", 1.0, 0.3333, 0.3386], ["H", 0.3333, 1.0, 0.3183], ["H", 0.1667, 0.1667, 0.3183], ["H", 0.3333, 0.5, 0.3183], ["H", 0.5, 0.8333, 0.3183], ["H", 0.6667, 0.6667, 0.3183], ["H", 0.6667, 0.1667, 0.3183], ["H", 0.8333, 0.5, 0.3183], ["H", 0.0, 0.8333, 0.3183], ["H", 1.0, 0.3333, 0.3183], ["Ga", 0.9986, 0.5033, 0.9978], ["Ga", 0.1634, 0.8363, 0.9987], ["Ga", 0.0006, 0.0036, 0.0013], ["Ga", 0.1684, 0.3382, 0.0019], ["Ga", 0.334, 0.6747, 0.9983], ["Ga", 0.33, 0.1663, 0.0003], ["Ga", 0.5014, 0.5037, 0.9978], ["Ga", 0.6664, 0.8381, 0.9995], ["Ga", 0.5029, 0.0119, 0.9985], ["Ga", 0.6666, 0.3355, 0.0061], ["Ga", 0.831, 0.6706, 0.9989], ["Ga", 0.8375, 0.1719, 0.0011], ["N", 0.1655, 0.6689, 0.0121], ["N", 0.3333, 0.0028, 0.0127], ["N", 0.1666, 0.1703, 0.014], ["N", 0.3351, 0.5071, 0.0122], ["N", 0.5016, 0.8421, 0.0113], ["N", 0.4981, 0.3336, 0.0126], ["N", 0.6655, 0.6717, 0.0122], ["N", 0.8329, 0.0033, 0.0132], ["N", 0.6717, 0.1711, 0.0133], ["N", 0.8328, 0.5043, 0.0128], ["N", 0.9974, 0.836, 0.013], ["N", 0.0011, 0.3385, 0.0128], ["Ga", 0.1669, 0.6671, 0.0507], ["Ga", 0.3329, 0.9996, 0.0512], ["Ga", 0.1665, 0.1668, 0.0522], ["Ga", 0.3341, 0.5019, 0.051], ["Ga", 0.4998, 0.8341, 0.0507], ["Ga", 0.4979, 0.3334, 0.052], ["Ga", 0.6668, 0.6675, 0.0509], ["Ga", 0.8332, 0.9997, 0.0518], ["Ga", 0.6669, 0.1653, 0.0524], ["Ga", 0.8355, 0.5026, 0.0519], ["Ga", 0.0001, 0.8335, 0.0514], ["Ga", 0.0004, 0.3347, 0.0516], ["N", 0.0, 0.5, 0.0644], ["N", 0.1667, 0.8333, 0.0644], ["N", 0.0, 0.0, 0.0644], ["N", 0.1667, 0.3333, 0.0644], ["N", 0.3333, 0.6667, 0.0644], ["N", 0.3333, 0.1667, 0.0644], ["N", 0.5, 0.5, 0.0644], ["N", 0.6667, 0.8333, 0.0644], ["N", 0.5, 0.0, 0.0644], ["N", 0.6667, 0.3333, 0.0644], ["N", 0.8333, 0.6667, 0.0644], ["N", 0.8333, 0.1667, 0.0644], ["Ga", 0.0, 0.5, 0.1033], ["Ga", 0.1667, 0.8333, 0.1033], ["Ga", 0.0, 0.0, 0.1033], ["Ga", 0.1667, 0.3333, 0.1033], ["Ga", 0.3333, 0.6667, 0.1033], ["Ga", 0.3333, 0.1667, 0.1033], ["Ga", 0.5, 0.5, 0.1033], ["Ga", 0.6667, 0.8333, 0.1033], ["Ga", 0.5, 0.0, 0.1033], ["Ga", 0.6667, 0.3333, 0.1033], ["Ga", 0.8333, 0.6667, 0.1033], ["Ga", 0.8333, 0.1667, 0.1033], ["N", 0.1667, 0.6667, 0.116], ["N", 0.3333, 1.0, 0.116], ["N", 0.1667, 0.1667, 0.116], ["N", 0.3333, 0.5, 0.116], ["N", 0.5, 0.8333, 0.116], ["N", 0.5, 0.3333, 0.116], ["N", 0.6667, 0.6667, 0.116], ["N", 0.8333, 1.0, 0.116], ["N", 0.6667, 0.1667, 0.116], ["N", 0.8333, 0.5, 0.116], ["N", 0.0, 0.8333, 0.116], ["N", 1.0, 0.3333, 0.116], ["Ga", 0.1667, 0.6667, 0.1549], ["Ga", 0.3333, 1.0, 0.1549], ["Ga", 0.1667, 0.1667, 0.1549], ["Ga", 0.3333, 0.5, 0.1549], ["Ga", 0.5, 0.8333, 0.1549], ["Ga", 0.5, 0.3333, 0.1549], ["Ga", 0.6667, 0.6667, 0.1549], ["Ga", 0.8333, 1.0, 0.1549], ["Ga", 0.6667, 0.1667, 0.1549], ["Ga", 0.8333, 0.5, 0.1549], ["Ga", 0.0, 0.8333, 0.1549], ["Ga", 1.0, 0.3333, 0.1549], ["N", 0.0, 0.5, 0.1677], ["N", 0.1667, 0.8333, 0.1677], ["N", 0.0, 0.0, 0.1677], ["N", 0.1667, 0.3333, 0.1677], ["N", 0.3333, 0.6667, 0.1677], ["N", 0.3333, 0.1667, 0.1677], ["N", 0.5, 0.5, 0.1677], ["N", 0.6667, 0.8333, 0.1677], ["N", 0.5, 0.0, 0.1677], ["N", 0.6667, 0.3333, 0.1677], ["N", 0.8333, 0.6667, 0.1677], ["N", 0.8333, 0.1667, 0.1677], ["Ga", 0.0, 0.5, 0.2066], ["Ga", 0.1667, 0.8333, 0.2066], ["Ga", 0.0, 0.0, 0.2066], ["Ga", 0.1667, 0.3333, 0.2066], ["Ga", 0.3333, 0.6667, 0.2066], ["Ga", 0.3333, 0.1667, 0.2066], ["Ga", 0.5, 0.5, 0.2066], ["Ga", 0.6667, 0.8333, 0.2066], ["Ga", 0.5, 0.0, 0.2066], ["Ga", 0.6667, 0.3333, 0.2066], ["Ga", 0.8333, 0.6667, 0.2066], ["Ga", 0.8333, 0.1667, 0.2066], ["N", 0.1667, 0.6667, 0.2193], ["N", 0.3333, 1.0, 0.2193], ["N", 0.1667, 0.1667, 0.2193], ["N", 0.3333, 0.5, 0.2193], ["N", 0.5, 0.8333, 0.2193], ["N", 0.5, 0.3333, 0.2193], ["N", 0.6667, 0.6667, 0.2193], ["N", 0.8333, 1.0, 0.2193], ["N", 0.6667, 0.1667, 0.2193], ["N", 0.8333, 0.5, 0.2193], ["N", 0.0, 0.8333, 0.2193], ["N", 1.0, 0.3333, 0.2193], ["H", 0.3333, 1.0, 0.2396], ["H", 0.1667, 0.1667, 0.2396], ["H", 0.3333, 0.5, 0.2396], ["H", 0.5, 0.8333, 0.2396], ["H", 0.6667, 0.6667, 0.2396], ["H", 0.6667, 0.1667, 0.2396], ["H", 0.8333, 0.5, 0.2396], ["H", 0.0, 0.8333, 0.2396], ["H", 1.0, 0.3333, 0.2396], ["O", 0.0655, 0.0583, 0.6977], ["O", 0.9089, 0.9906, 0.7984], ["O", 0.6962, 0.6403, 0.6506], ["Zn", 0.9226, 0.7069, 0.819], ["O", 0.2887, 0.6337, 0.5943], ["Zn", 0.6602, 0.6436, 0.6117], ["O", 0.1323, 0.3493, 0.7942], ["O", 0.1604, 0.3589, 0.5927], ["O", 0.848, 0.1615, 0.9633], ["Si", 0.2864, 0.3532, 0.7935], ["Zn", 0.7901, 0.9831, 0.7655], ["O", 0.5696, 0.8197, 0.7774], ["N", 0.4915, 0.4915, 0.9616], ["Si", 0.9936, 0.4785, 0.6546], ["O", 0.0376, 0.0435, 0.5926], ["Zn", 0.9348, 0.2038, 0.8015], ["O", 0.1282, 0.1297, 0.8381], ["N", 0.3625, 0.182, 0.5977], ["O", 0.7279, 0.661, 0.823], ["Zn", 0.4979, 0.215, 0.711], ["O", 0.199, 0.9463, 0.8201], ["O", 0.1784, 0.1993, 0.9211], ["O", 0.0047, 0.4783, 0.5925], ["Zn", 0.3818, 0.0089, 0.8095], ["O", 0.2639, 0.2011, 0.7858], ["O", 0.5337, 0.8529, 0.7206], ["O", 0.5501, 0.0747, 0.676], ["O", 0.516, 0.0727, 0.964], ["Zn", 0.2359, 0.4247, 0.6577], ["Zn", 0.7472, 0.8439, 0.8178], ["Zn", 0.5497, 0.4668, 0.6657], ["Zn", 0.2113, 0.0008, 0.8557], ["O", 0.8428, 0.0208, 0.9203], ["Zn", 0.9911, 0.3396, 0.945], ["N", 0.3212, 0.4959, 0.9093], ["Zn", 0.9954, 0.845, 0.9479], ["Zn", 0.2057, 0.4886, 0.7545], ["N", 0.6314, 0.7811, 0.9031], ["O", 0.6951, 0.8847, 0.9623], ["O", 0.0459, 0.3396, 0.9083], ["Zn", 0.6973, 0.5033, 0.7247], ["N", 0.8567, 0.1296, 0.701], ["Zn", 0.3933, 0.4263, 0.719], ["N", 0.4969, 0.9662, 0.5979], ["O", 0.377, 0.2145, 0.8566], ["Zn", 0.1266, 0.8926, 0.7086], ["Zn", 0.4388, 0.0765, 0.617], ["Zn", 0.8203, 0.3203, 0.6101], ["N", 0.1557, 0.8376, 0.9617], ["N", 0.4996, 0.4676, 0.5979], ["O", 0.0316, 0.7036, 0.8492], ["Zn", 0.7562, 0.2649, 0.7516], ["Zn", 0.5455, 0.1283, 0.9219], ["O", 0.218, 0.9512, 0.8902], ["Zn", 0.5304, 0.3805, 0.9419], ["Si", 0.159, 0.1724, 0.9531], ["O", 0.38, 0.2508, 0.734], ["Zn", 0.6499, 0.0451, 0.7064], ["Si", 0.6919, 0.4325, 0.8919], ["Zn", 0.9148, 0.3758, 0.8568], ["O", 0.5403, 0.3147, 0.6383], ["O", 0.3265, 0.9384, 0.6442], ["N", 0.1791, 0.6395, 0.7441], ["Zn", 0.3356, 0.9506, 0.9488], ["O", 0.7898, 0.1504, 0.7746], ["O", 0.3391, 0.1111, 0.683], ["O", 0.6733, 0.81, 0.5952], ["Zn", 0.6064, 0.8343, 0.8686], ["Si", 0.2709, 0.2687, 0.8485], ["O", 0.2905, 0.8692, 0.6963], ["Zn", 0.0122, 0.5778, 0.7193], ["Si", 0.2869, 0.8519, 0.8951], ["O", 0.341, 0.6864, 0.961], ["Zn", 0.0109, 0.3159, 0.7072], ["Zn", 0.2165, 0.5006, 0.8231], ["O", 0.6611, 0.3302, 0.5927], ["O", 0.2901, 0.1608, 0.9641], ["O", 0.1951, 0.2995, 0.873], ["Zn", 0.4455, 0.7848, 0.8106], ["Zn", 0.8822, 0.6697, 0.6698], ["Zn", 0.5152, 0.5801, 0.8998], ["Zn", 0.3574, 0.5302, 0.9476], ["N", 0.1385, 0.49, 0.6384], ["N", 0.9649, 0.6059, 0.6428], ["O", 0.8471, 0.6591, 0.5967], ["Si", 0.8986, 0.9982, 0.706], ["N", 0.9847, 0.4916, 0.9605], ["Zn", 0.5245, 0.948, 0.7559], ["Zn", 0.1802, 0.745, 0.778], ["Zn", 0.6891, 0.0756, 0.8314], ["N", 0.8434, 0.3174, 0.6483], ["N", 0.4354, 0.932, 0.9147], ["Zn", 0.1708, 0.1642, 0.7319], ["Zn", 0.5316, 0.8363, 0.9303], ["O", 0.1715, 0.3411, 0.7279], ["Si", 0.3771, 0.9912, 0.6742], ["Si", 0.8433, 0.0192, 0.9524], ["Si", 0.1884, 0.3301, 0.9043], ["O", 0.3699, 0.4851, 0.7736], ["Zn", 0.5574, 0.5271, 0.8381], ["O", 0.9181, 0.8293, 0.9113], ["O", 0.3052, 0.8053, 0.8636], ["Si", 0.5261, 0.3332, 0.6065], ["O", 0.7336, 0.3624, 0.8667], ["Zn", 0.5399, 0.6527, 0.7604], ["N", 0.6065, 0.3163, 0.917], ["N", 0.2425, 0.6885, 0.8136], ["Zn", 0.6656, 0.9725, 0.6096], ["Zn", 0.853, 0.532, 0.9432], ["O", 0.805, 0.0132, 0.6376], ["Si", 0.9832, 0.7191, 0.618], ["O", 0.1538, 0.2208, 0.6397], ["Zn", 0.1849, 0.554, 0.897], ["N", 0.1552, 0.6995, 0.9079], ["O", 0.1193, 0.5271, 0.856], ["N", 0.9933, 0.7431, 0.7831], ["O", 0.5801, 0.1263, 0.7343], ["O", 0.8507, 0.9371, 0.8708], ["N", 0.8805, 0.2143, 0.8379], ["Zn", 0.9571, 0.1146, 0.855], ["N", 0.9984, 0.0252, 0.9623], ["Si", 0.1488, 0.4926, 0.6052], ["Zn", 0.218, 0.1741, 0.6712], ["O", 0.9834, 0.8493, 0.6355], ["Zn", 0.1535, 0.9907, 0.6114], ["N", 0.8255, 0.4485, 0.7393], ["O", 0.797, 0.8689, 0.6862], ["Zn", 0.1476, 0.6677, 0.9469], ["Zn", 0.3316, 0.7592, 0.7215], ["O", 0.6281, 0.386, 0.6911], ["Zn", 0.6637, 0.7676, 0.7153], ["Zn", 0.9733, 0.1351, 0.6156], ["N", 0.5762, 0.5809, 0.7286], ["N", 0.3505, 0.4103, 0.8267], ["Zn", 0.5577, 0.2429, 0.8503], ["O", 0.8351, 0.6718, 0.9628], ["O", 0.8368, 0.5525, 0.9047], ["O", 0.3555, 0.3953, 0.6788], ["N", 0.6032, 0.8732, 0.8334], ["Zn", 0.9579, 0.8534, 0.7569], ["Zn", 0.8339, 0.1523, 0.6632], ["O", 0.8339, 0.1653, 0.5938], ["O", 0.1552, 0.3126, 0.9643], ["O", 0.0304, 0.4766, 0.6869], ["Si", 0.1739, 0.6928, 0.8446], ["Zn", 0.8138, 0.8514, 0.6483], ["Zn", 0.6722, 0.2918, 0.6634], ["Zn", 0.8917, 0.5766, 0.766], ["Zn", 0.3104, 0.812, 0.6104], ["Si", 0.8154, 0.8853, 0.9015], ["O", 0.5561, 0.1322, 0.8228], ["O", 0.5978, 0.4946, 0.877], ["O", 0.3648, 0.9478, 0.773], ["O", 0.1495, 0.9846, 0.7432], ["Zn", 0.002, 0.7267, 0.8928], ["N", 0.1369, 0.809, 0.5987], ["Zn", 0.3375, 0.097, 0.7589], ["N", 0.8517, 0.9181, 0.7367], ["Zn", 0.2869, 0.3069, 0.6103], ["Zn", 0.0999, 0.0284, 0.8031], ["O", 0.9604, 0.7129, 0.7045]]}, "definitions": "The barrier for holes is the channel's valence edge less the insulator's, and that for electrons is the insulator's conduction edge less the channel's. By our own rule, the glass's valence edge passes over one filled level for every 20 anions, which in oxides usually puts it 0.2 to 0.7 eV under the highest, and with nitrogen can put it further. Its conduction edge passes over up to as many empty levels that are spread over fewer than ten atoms.", "run_times": ["r²SCAN and HSE06 on the channel's crystal (4 atoms): 11 s on 16 vCPUs (Intel Xeon).", "melt, quench and vibrations of the glass with PET-MAD, 6 runs (143 atoms): 1,059 to 3,430 s each on 4 vCPUs (AMD EPYC, Intel Xeon).", "r²SCAN relaxation of the glass in the DFT code, 6 runs (143 atoms): 361 to 1,495 s each on 16 vCPUs (Intel Xeon).", "levels of the glass in the DFT code, once with HSE06 and twice with dielectric-dependent PBE0, 6 runs (143 atoms): 1,026 to 1,611 s each on 16 vCPUs (Intel Xeon).", "melt and quench of the insulator on the channel with PET-MAD, 10 runs (329 atoms): 772 to 2,306 s each on 16 vCPUs (AMD EPYC, Intel Xeon).", "r²SCAN relaxation of the stack in the DFT code, 10 runs (419 atoms): 436 to 1,204 s each on 16 vCPUs (Intel Xeon)."]}